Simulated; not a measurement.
{"formula": "Ba2GaTiSe5", "space_group": "Cmc2_1", "property": "band gap", "method": {"name": "HSE06, without phonons or spin–orbit coupling", "program": "dft", "known_error": "In our tests on 44 magnetic insulators of 3d metals, HSE06 missed the measured gap, mostly an edge of absorption, by 0.7 eV on average, and was usually too wide."}, "notes": ["HSE06's band edges were sought on its k-mesh, at points where the ground state's bands lie at or near their edges, and where its own levels pointed to a narrower gap. So a place that symmetry doesn't fix is usually taken from those bands, and is only rough.", "HSE06 can hold up moments and open a false gap in a compound that is really a metal, as many with one d electron or a mixed valence are.", "Coordinates of k are in the reciprocal axes of the conventional cell.", "The remaining notes are on the crystal's structure and ground state.", "r²SCAN+rVV10 can choose the wrong magnetic order, or give one to a crystal that really has none."], "caution": "The crystal's structure or ground state is in some doubt; see the notes after the results.", "structure": {"cell": {"a": 4.115, "b": 18.418, "c": 12.987}, "sites": [["Ba", "4a", 0, 0.1229, 0], ["Ba", "4a", 0, 0.1341, 0.3788], ["Ga", "4a", 0, 0.4381, 0.2563], ["Ti", "4a", 0, 0.2104, 0.6682], ["Se", "4a", 0, 0.054, 0.6502], ["Se", "4a", 0, 0.2957, 0.0424], ["Se", "4a", 0, 0.3104, 0.3091], ["Se", "4a", 0, 0.3442, 0.6861], ["Se", "4a", 0, 0.5012, 0.4137]], "relaxed_in": "r²SCAN+rVV10", "starting_structure": "a calculated one from the Alexandria database"}, "values": {"band_gap_eV": 1.77, "gap_type": "indirect", "valence_top_at": "near k = (0.2, 0.5, 0.5)", "conduction_bottom_at": "Γ", "least_direct_gap_eV": 1.85, "least_direct_gap_at": "Γ", "sizes_of_the_largest_moments_within_atomic_spheres_μB": {"Ti": 0.85}}, "ground_state": {"method": "r²SCAN+rVV10", "program": "dft", "energy_above_hull_meV_per_atom": 27, "band_gap_eV": 0.47, "magnetic_order": "antiferromagnetic", "kind_of_order_is_decided_in_this_method": false}, "notes_on_the_results": {"notes": ["The remaining notes are on the crystal's structure and ground state.", "The magnetic order is undecided, since the lowest states are too close to rank with confidence."]}, "run_times": {"this_property": ["HSE06 single point with band energies (18 atoms, 20 k-points, bands at 8 k-points, spin-polarised): 2.7 min on 16 vCPUs (AMD EPYC)."]}}